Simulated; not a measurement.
{"formula": "CaCo2In5", "space_group": "Immm", "property": "Bader charges", "method": {"name": "r²SCAN, with Bader's analysis of the density", "program": "our DFT code", "known_error": "In our tests on over 100 crystals, our DFT code's and VASP's mean charges of an element differed by 0.01 e in the median, and by about 0.3 e at most, in perchlorates, where our DFT code's match a calculation with all the electrons."}, "notes": ["A Bader charge is not an oxidation state: in a salt it's usually smaller, and in an alloy it also counts how the atoms share the space.", "Our own script averages the atoms' charges, and gives any maximum of the density on a bond between two like atoms of a non-metal or metalloid to those atoms.", "Electrons between the atoms, as in an electride, count as an atom's unless the density has a maximum there.", "The remaining notes are on the crystal's structure and ground state.", "r²SCAN puts the magnetic metals Cr, Fe and Co too low in energy beside many of their compounds, so one that has been made can seem unstable, most of all where that element is among its competing phases.", "r²SCAN can give a metal moments that are too large, or that the real one lacks, and can choose the wrong order."], "caution": "The crystal's structure or ground state is in some doubt; see the notes after the results.", "values": {"mean_charges_e": {"Ca": 1.43, "Co": -0.46, "In": -0.1}, "mean_basin_volumes_Å3": {"Ca": 16.5, "Co": 18.4, "In": 24.6}}, "structure": {"cell": {"a": 4.218, "b": 7.825, "c": 10.685}, "sites": [["Ca", "2a", 0, 0, 0], ["Co", "4j", 0.5, 0, 0.2597], ["In", "2d", 0.5, 0, 0.5], ["In", "8l", 0, 0.1998, 0.3462]], "relaxed_in": "r²SCAN", "starting_structure": "a guess, made by putting other elements into a known structure and scaling its cell"}, "ground_state": {"method": "r²SCAN", "program": "our DFT code", "energy_above_hull_meV_per_atom": 161, "magnetic_order": "antiferromagnetic"}, "notes_on_the_results": {"notes": ["The remaining notes are on the crystal's structure and ground state.", "In its magnetic order, a distortion strains the crystal by up to 0.4% and shifts atoms by up to 0.01 Å, which is averaged out in the structure that is given."]}, "run_times": {"this_property": ["Our DFT code, r²SCAN single point with Bader charges (16 atoms, 288 k-points, spin-polarised): 3.9 min on 4 vCPUs (Intel Xeon)."]}}